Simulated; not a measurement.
{"formula": "Sr2Ni3AgAs4", "space_group": "P-4m2", "property": "Bader charges", "method": {"name": "r²SCAN, with Bader's analysis of the density", "program": "our DFT code", "known_error": "In our tests on over 100 crystals, our DFT code's and VASP's mean charges of an element differed by 0.01 e in the median, and by about 0.3 e at most, in perchlorates, where our DFT code's match a calculation with all the electrons."}, "notes": ["Sites are numbered by element in the order of the structure's list, and are given only where an element's atoms differ by 0.05 e or more.", "A Bader charge is not an oxidation state: in a salt it's usually smaller, and in an alloy it also counts how the atoms share the space.", "Our own script averages the atoms' charges, and gives any maximum of the density on a bond between two like atoms of a non-metal or metalloid to those atoms.", "Electrons between the atoms, as in an electride, count as an atom's unless the density has a maximum there."], "values": {"mean_charges_e": {"Sr": 1.4, "Ni": -0.06, "Ag": -0.08, "As": -0.63}, "charges_of_unlike_sites_e": {"Ni1": 0.02, "Ni2": -0.1, "As1": -0.47, "As2": -0.47, "As3": -0.8}, "mean_basin_volumes_Å3": {"Sr": 17.4, "Ni": 14.3, "Ag": 18.7, "As": 21.6}}, "structure": {"cell": {"a": 4.299, "c": 9.888}, "sites": [["Sr", "2g", 0, 0.5, 0.2562], ["Ni", "1a", 0, 0, 0], ["Ni", "2g", 0, 0.5, 0.61], ["Ag", "1b", 0.5, 0.5, 0], ["As", "1c", 0.5, 0.5, 0.5], ["As", "1d", 0, 0, 0.5], ["As", "2g", 0, 0.5, 0.8528]], "relaxed_in": "r²SCAN", "starting_structure": "a calculated one from the Alexandria database"}, "ground_state": {"method": "r²SCAN", "program": "our DFT code", "energy_above_hull_meV_per_atom": 50, "magnetic_order": "none"}, "run_times": {"this_property": ["Our DFT code, r²SCAN single point with Bader charges (10 atoms, 486 k-points): 57 s on 4 vCPUs (AMD EPYC)."]}}